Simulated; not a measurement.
{"formula": "ZnS", "space_group": "P3m1", "property": "refractive index and optical absorption", "method": {"name": "r²SCAN by independent particles, moved to HSE06's gap, without excitons, local fields, phonons or spin–orbit coupling", "program": "dft", "known_error": "In our tests on 54 crystals with direct gaps over 1.2 eV, it missed the refractive index measured below the gap by 3% on average, while Abbe numbers were about a quarter too high, and absorption near the edge was often only half the measured."}, "notes": ["The onsets share the error of HSE06's gap. In our tests on 150 semiconductors to which it gave 1 to 4 eV, HSE06 missed the measured gap by 0.3 eV on average, and was up to about 1 eV too narrow in ionic ones.", "The remaining notes are on the crystal's structure and ground state.", "The gap in r²SCAN is typically 20 to 30% too narrow, by our tests."], "structure": {"cell": {"a": 3.811, "c": 68.465}, "sites": [["Zn", "1a", 0, 0, 0], ["Zn", "1a", 0, 0, 0.091], ["Zn", "1a", 0, 0, 0.182], ["Zn", "1a", 0, 0, 0.3183], ["Zn", "1a", 0, 0, 0.4547], ["Zn", "1a", 0, 0, 0.591], ["Zn", "1a", 0, 0, 0.7274], ["Zn", "1a", 0, 0, 0.8637], ["Zn", "1b", "1/3", "2/3", 0.0455], ["Zn", "1b", "1/3", "2/3", 0.2275], ["Zn", "1b", "1/3", "2/3", 0.3638], ["Zn", "1b", "1/3", "2/3", 0.5001], ["Zn", "1b", "1/3", "2/3", 0.6365], ["Zn", "1b", "1/3", "2/3", 0.7728], ["Zn", "1b", "1/3", "2/3", 0.9091], ["Zn", "1c", "2/3", "1/3", 0.1365], ["Zn", "1c", "2/3", "1/3", 0.2729], ["Zn", "1c", "2/3", "1/3", 0.4092], ["Zn", "1c", "2/3", "1/3", 0.5456], ["Zn", "1c", "2/3", "1/3", 0.6819], ["Zn", "1c", "2/3", "1/3", 0.8182], ["Zn", "1c", "2/3", "1/3", 0.9546], ["S", "1a", 0, 0, 0.0569], ["S", "1a", 0, 0, 0.1479], ["S", "1a", 0, 0, 0.2843], ["S", "1a", 0, 0, 0.4206], ["S", "1a", 0, 0, 0.5569], ["S", "1a", 0, 0, 0.6933], ["S", "1a", 0, 0, 0.8296], ["S", "1a", 0, 0, 0.9659], ["S", "1b", "1/3", "2/3", 0.0114], ["S", "1b", "1/3", "2/3", 0.1934], ["S", "1b", "1/3", "2/3", 0.3297], ["S", "1b", "1/3", "2/3", 0.466], ["S", "1b", "1/3", "2/3", 0.6024], ["S", "1b", "1/3", "2/3", 0.7387], ["S", "1b", "1/3", "2/3", 0.875], ["S", "1c", "2/3", "1/3", 0.1024], ["S", "1c", "2/3", "1/3", 0.2388], ["S", "1c", "2/3", "1/3", 0.3751], ["S", "1c", "2/3", "1/3", 0.5115], ["S", "1c", "2/3", "1/3", 0.6478], ["S", "1c", "2/3", "1/3", 0.7842], ["S", "1c", "2/3", "1/3", 0.9205]], "relaxed_in": "r²SCAN", "starting_structure": "a calculated one from the Materials Project"}, "values": {"refractive_index_at_long_wavelengths": 2.28, "electronic_permittivity": 5.21, "refractive_index_at_589_nm": 2.37, "birefringence_at_long_wavelengths": 0.002, "birefringence_at_589_nm": 0.002, "abbe_number": 20, "onset_of_direct_absorption_at_1_per_μm_eV": 3.41, "onset_above_band_gap_eV": 0.02, "onset_of_direct_absorption_at_10_per_μm_eV": 4.56, "direct_absorption_at_589_nm_per_μm": 0, "efficiency_of_an_ideal_solar_cell_0.5_μm_thick_by_direct_absorption_percent": 1.6}, "measured": ["Measured on ZnS (phase not stated): electronic permittivity 5.13.", "Measured on ZnS (zincblende, F-43m): electronic permittivity 5.14.", "Measured on ZnS (phase not stated): electronic permittivity 5.14 (298 K).", "Measured on ZnS (phase not stated): refractive index 2.37 (single value).", "Measured on ZnS (zincblende, F-43m): refractive index 2.36 (single crystal, n0).", "Measured on ZnS (zincblende, F-43m): refractive index 2.26 (at 3000 nm).", "Measured on ZnS (wurtzite, P63mc): size of the birefringence 0.02."], "ground_state": {"method": "r²SCAN", "program": "dft", "energy_above_hull_meV_per_atom": 0, "magnetic_order": "none"}, "notes_on_the_results": {"notes": ["Every transition is moved up by 0.67 eV, which makes the least direct gap 3.38 eV, as in HSE06. That is also its band gap.", "The transition across r²SCAN's least direct gap, at Γ, is allowed: its Kane energy 2|p|²/m is 11.05 eV, as a mean over polarisations. That is summed over the 7 transitions within about 0.03 eV of the lowest.", "The polarisations' onsets lie close together: their spread, from where one reaches 1 per μm to where all do, is 0.01 eV.", "Up to 10 eV, the mean ε₂, smoothed by 0.1 eV, has peaks of 17 at 7.1 eV and 9.1 at 8.6 eV."]}, "run_times": {"this_property": ["HSE06 single point with band energies (44 atoms, 25 k-points, bands at 1 k-point): 71 s on 32 vCPUs (Intel Xeon).", "r²SCAN single point with independent-particle optics (44 atoms, 64 k-points, 364 bands, k·p interpolation between the k-points): 49 s on 16 vCPUs (AMD EPYC).", "r²SCAN single point with independent-particle optics (44 atoms, 64 k-points, 1 k-point for the optics, 78 empty bands): 35 s on 16 vCPUs (AMD EPYC).", "Together these used 60 vCPU-minutes."]}}